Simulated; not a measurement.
{"formula": "C17H11LaO11", "space_group": "P-1", "property": "band gap under pressure", "method": {"name": "r²SCAN+rVV10, from cells of slightly less and more volume with the shape and atoms relaxed, at 0 K", "program": "dft", "known_error": "In our tests of r²SCAN on nine mostly stiff crystals without moments, the gap's dE/d ln V was on average 1.0 eV from the measured one and its dE/dP 7 meV per GPa, though a soft crystal's error per GPa can be many times that."}, "notes": ["Its molecules, chains or layers are only weakly bound to one another, so the modulus, and any slope per GPa, is rough.", "The remaining notes are on the crystal's structure and ground state.", "The gap in r²SCAN+rVV10 is typically 20 to 30% too narrow, by our tests."], "caution": "Some of these results are doubtful; see the notes after them.", "structure": {"cell": {"a": 8.878, "b": 8.755, "c": 12.609, "alpha": 82.04, "beta": 69.42, "gamma": 59.58}, "sites": [["La", "2i", 0.083, 0.2686, 0.0903], ["H", "2i", 0.0573, 0.0325, 0.3514], ["H", "2i", 0.0623, 0.5431, 0.2693], ["H", "2i", 0.13, 0.5068, 0.6008], ["H", "2i", 0.1578, 0.2379, 0.5591], ["H", "2i", 0.217, 0.9005, 0.9847], ["H", "2i", 0.261, 0.6095, 0.5158], ["H", "2i", 0.3463, 0.8674, 0.3893], ["H", "2i", 0.3896, 0.9331, 0.9382], ["H", "2i", 0.3832, 0.8325, 0.7808], ["H", "2i", 0.4508, 0.6868, 0.0349], ["H", "2i", 0.4975, 0.491, 0.6408], ["C", "2i", 0.1116, 0.9806, 0.6985], ["C", "2i", 0.1537, 0.647, 0.0591], ["C", "2i", 0.1814, 0.5608, 0.249], ["C", "2i", 0.2464, 0.6178, 0.1432], ["C", "2i", 0.2404, 0.4951, 0.523], ["C", "2i", 0.2583, 0.0288, 0.6714], ["C", "2i", 0.2624, 0.1647, 0.5996], ["C", "2i", 0.2667, 0.5302, 0.3293], ["C", "2i", 0.3259, 0.1262, 0.2389], ["C", "2i", 0.3375, 0.3875, 0.8387], ["C", "2i", 0.3916, 0.9345, 0.724], ["C", "2i", 0.3972, 0.6442, 0.1171], ["C", "2i", 0.4019, 0.2049, 0.583], ["C", "2i", 0.4251, 0.5443, 0.3015], ["C", "2i", 0.4564, 0.898, 0.3717], ["C", "2i", 0.4636, 0.0309, 0.2993], ["C", "2i", 0.4877, 0.6039, 0.1955], ["O", "2i", 0.0301, 0.0154, 0.6214], ["O", "2i", 0.0721, 0.9101, 0.787], ["O", "2i", 0.0689, 0.5625, 0.0673], ["O", "2i", 0.1562, 0.7539, 0.9815], ["O", "2i", 0.1625, 0.1511, 0.2834], ["O", "2i", 0.1856, 0.4855, 0.4333], ["O", "2i", 0.2164, 0.498, 0.7947], ["O", "2i", 0.2588, 0.9857, 0.9862], ["O", "2i", 0.3204, 0.2782, 0.9106], ["O", "2i", 0.3764, 0.1799, 0.1411], ["O", "2i", 0.4103, 0.3451, 0.5231]], "relaxed_in": "r²SCAN+rVV10", "starting_structure": "a measured one from the Crystallography Open Database"}, "values": {"gap_slope_with_pressure_meV_per_GPa": -42.9, "gap_slope_with_log_volume_eV": 0.71, "least_direct_gap_slope_with_log_volume_eV": 0.57, "hydrostatic_bulk_modulus_GPa": 16.4}, "ground_state": {"method": "r²SCAN+rVV10", "program": "dft", "energy_above_hull_meV_per_atom": 184, "band_gap_eV": 3.25, "magnetic_order": "none"}, "notes_on_the_results": {"notes": ["With 2% less and more volume (steps of 0.02 in ln V), and the shape and atoms relaxed, the pressure changes by +0.38 and −0.28 GPa, which is a bulk modulus of 16.4 GPa. Each 1% of volume changes a by −0.01%, b by 0.51% and c by 0.20%, and the angles too.", "The r²SCAN+rVV10 gap changes by −18 meV when squeezed and by +10 meV when stretched, so dE/d ln V is 0.71 eV and dE/dP is −42.9 meV per GPa. The two sides differ, so that slope is rough.", "The least direct gap changes by −13 meV when squeezed and by +10 meV when stretched, so its dE/d ln V is 0.57 eV and its dE/dP is −34.9 meV per GPa.", "A slope of under 1 eV in the volume is within the method's error, so even its sign is unsure."]}, "run_times": {"this_property": ["r²SCAN+rVV10 relaxation in a fixed cell, 9 runs (80 atoms, 75 k-points): from 74 s (1 step) to 5.0 min (9 steps) on 16 vCPUs (Intel Xeon), summing to 30 min.", "r²SCAN+rVV10 single point with band energies, 3 runs (80 atoms, 12 k-points, bands at 24 k-points): 19 to 26 s each on 16 vCPUs (Intel Xeon), summing to 70 s.", "Together these used 8.4 vCPU-hours."]}}